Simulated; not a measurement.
{"formula": "Pd2OF3", "space_group": "Pm", "property": "magnetic moments under pressure", "method": {"name": "r²SCAN, from cells of slightly less and more volume with the shape and atoms relaxed, at 0 K", "program": "dft", "known_error": "In our tests of r²SCAN on three strongly magnetic metals, the net moment's fall with pressure was within 12% of the measured one in two of them, but three times too small in YFe₂, and in 29 crystals whose d ln m/d ln V was 1 or more, another meta-GGA found no magnetic order in half, and typically differed by a factor of two in the rest."}, "notes": ["The remaining notes are on the crystal's structure and ground state.", "Without a U, r²SCAN can turn an insulating oxide or halide with moments into a metal.", "r²SCAN can give a metal moments that are too large, or that the real one lacks, and can choose the wrong order."], "structure": {"cell": {"a": 4.905, "b": 3.14, "c": 5.038, "beta": 95.04}, "sites": [["Pd", "1a", 0, 0, 0], ["Pd", "1b", 0.4685, 0.5, 0.4703], ["O", "1a", 0.2393, 0, 0.3447], ["F", "1a", 0.713, 0, 0.6449], ["F", "1b", 0.2241, 0.5, 0.8239], ["F", "1b", 0.7553, 0.5, 0.1593]], "relaxed_in": "r²SCAN", "starting_structure": "a calculated one from the Open Quantum Materials Database"}, "values": {"log_moment_slope_with_log_volume": 0.18, "hydrostatic_bulk_modulus_GPa": 90.5}, "ground_state": {"method": "r²SCAN", "program": "dft", "energy_above_hull_meV_per_atom": 72, "magnetic_order": "antiferromagnetic"}, "notes_on_the_results": {"notes": ["With 2% less and more volume (steps of 0.02 in ln V), and the shape and atoms relaxed, in the same magnetic order, the pressure changes by +1.88 and −1.74 GPa, which is a bulk modulus of 90.5 GPa. Each 1% of volume changes a by 0.51%, b by 0.18% and c by 0.32%, and the angles too.", "The integral of the spin density's size, which is 0.43 μB per atom, changes by −0.33% when squeezed and by +0.38% when stretched, so d ln m/d ln V is 0.18."]}, "run_times": {"this_property": ["r²SCAN relaxation in a fixed cell, 9 runs (12 atoms, 550 k-points, spin-polarised): from 29 s (2 steps) to 53 s (6 steps) on 16 vCPUs (AMD EPYC), summing to 6.0 min."]}}